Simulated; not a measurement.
{"formula": "Cu2Zn", "space_group": "Cmmm", "property": "relaxed structure and formation energy", "method": {"name": "r²SCAN", "program": "dft", "known_error": "On alloys and other crystals with few anions or none in our tests, it missed measured formation enthalpies by 0.05 eV per atom and volumes by 1.5% on average. Its competing phases and elements may have used any of our builds. Put on one zero, their energies agreed within 0.13 meV per atom in nine of ten, but about one magnetic run in fifty ended in another state."}, "notes": ["A learned potential took the relaxation's first steps, and DFT finished it. No distortion of lower symmetry was looked for, except any that an order of spins or orbitals brings, so the crystal may be unstable against one.", "The hull is built from a list of measured and predicted phases of these elements, in the same method. Most of those were relaxed by a learned potential and then loosely by DFT, which in a few left the potential's cell as it was.", "In our tests the cohesive energies of 22 transition metals missed by 0.4 eV per atom on average, and a compound carries its elements' errors in proportion.", "The states at the Fermi level are averaged over about 0.1 eV.", "A label such as Cu1 counts that element's sites, in the structure's order.", "The formation energy is relative to fcc Cu and hcp Zn."], "values": {"formation_energy_eV_per_atom": -0.083, "energy_above_hull_meV_per_atom": 4, "cohesive_energy_eV_per_atom": 3.17, "band_gap_eV": 0.0, "states_at_fermi_level_per_eV_per_atom": 0.26, "unenhanced_sommerfeld_coefficient_mJ_per_K2_per_mol_of_atoms": 0.61, "density_g_per_cm3": 8.81, "volume_Å3_per_atom": 12.1, "magnetic_order": "none", "dimensions_of_bonding": 3, "is_polar": false, "nearest_neighbours_Å": {"Cu–Zn": 2.55, "Cu–Cu": 2.56}, "neighbours": {"Cu1": "4 Zn at 2.55 Å and 8 Cu (4 at 2.57 and 4 at 2.58 Å) [cuboctahedron]", "Cu2": "8 Cu (4 at 2.56 and 4 at 2.57 Å) and 4 Zn at 2.57 Å [cuboctahedron]", "Cu3": "6 Cu (2 at 2.56, 2 at 2.58 and 2 at 2.62 Å) and 6 Zn (4 at 2.57 and 2 at 2.61 Å) [cuboctahedron]", "Zn": "10 Cu (2 at 2.55, 6 at 2.57 and 2 at 2.61 Å) and 2 Zn at 2.64 Å [cuboctahedron]"}, "lowest_mixture_of_other_formulas": [{"formula": "Cu3Zn", "space_group": "Pm-3m", "share_of_atoms": 0.772, "formation_energy_eV_per_atom": -0.076, "structure_is_by_analogy": true}, {"formula": "Cu5Zn8", "space_group": "I-43m", "share_of_atoms": 0.228, "formation_energy_eV_per_atom": -0.126, "structure_is_from": "the Materials Project"}], "energy_above_that_mixture_meV_per_atom": 4}, "structure": {"cell": {"a": 3.649, "b": 11.031, "c": 3.606}, "sites": [["Cu", "2a", 0, 0, 0], ["Cu", "2c", 0.5, 0, 0.5], ["Cu", "4i", 0, 0.3351, 0], ["Zn", "4j", 0, 0.1637, 0.5]], "relaxed_in": "r²SCAN", "before_relaxation": {"source": "a calculated one from the Alexandria database", "space_group": "Cmmm", "cell": {"a": 3.76, "b": 10.989, "c": 3.669}, "sites": [["Cu", "2a", 0, 0, 0], ["Cu", "2c", 0.5, 0, 0.5], ["Cu", "4i", 0, 0.3351, 0], ["Zn", "4j", 0, 0.1634, 0.5]]}}, "notes_on_the_results": {"notes": ["Learned potentials relaxed some other structures of this formula and put them higher, and DFT didn't calculate them, so one may still be lower. The nearest are in space groups P-3m1, P6_3/mmc and Fd-3m, and are estimated to lie about 45, 110 and 110 meV per atom higher.", "The relaxed crystal is itself among the listed phases, one from Alexandria.", "No lower state came from starting with parallel spins."]}, "run_times": {"relaxation_and_ground_state": ["The learned potential PET-MAD, first guess at the structure, which DFT may not use (6 atoms): 9 s on 4 vCPUs (AMD EPYC).", "r²SCAN single point, 5 runs (6 atoms): from 7 s (480 k-points, light settings) to 15 s (1,200 k-points) on 4 vCPUs (AMD EPYC), summing to 51 s.", "r²SCAN relaxation (6 atoms, 540 k-points, 6 steps): 14 s on 4 vCPUs (AMD EPYC).", "r²SCAN relaxation (6 atoms, 1,200 k-points, 5 steps): 12 s on 16 vCPUs (AMD EPYC).", "r²SCAN single point with band energies (6 atoms, 648 k-points, bands at 485 k-points): 8 s on 16 vCPUs (AMD EPYC).", "Together these used 10 vCPU-minutes."]}}